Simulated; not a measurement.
{"what": "The passage of one Rh atom through monolayer h-BN with a single B vacancy, at 6% biaxial tension.", "series": ["Metals through monolayer h-BN with a single B vacancy, at 6% biaxial tension (the metal changes)", "Rh through monolayer h-BN with a single B vacancy, under biaxial tension (the strain changes)"], "method": "Plane-wave PAW DFT in our DFT code, with a smooth cutoff about 510 eV, Gaussian smearing of 0.01 eV, a dipole correction and a search for lower electronic states at each minimum and top. Structures, and every value that names no other method, are from r²SCAN+rVV10 on Γ alone, at its own lattice constant. The values of HSE06+rVV10, rev-vdW-DF2, RPBE are single points at those structures, and not their own minima or saddles. HSE06's rVV10 has our DFT code's own fitted damping. RPBE has no dispersion. The periodic cell is neutral, with one guest, and the sheet free-standing, with no substrate, metal film or field. Energies are static, with no zero-point or thermal terms, and with collinear spin and no spin–orbit coupling.", "search": "The learned potential PET-MAD-S 1.6 proposed the structures: it dropped the atom on up to ten spots of each face (or of one, where they're alike) and put it at 16 random places in the sheet, all within 2.3 Å of the defect's middle, and relaxed 9 ways through, of which 1 had its minima relaxed in DFT. The minima and tops given here were then relaxed in r²SCAN+rVV10, with every atom free and the cell fixed, the tops by a climbing elastic band. The atom was also dropped into the widest channel in r²SCAN+rVV10 itself. The path is the lowest over all those hops, which may be joined through copies by symmetry. Hops that looked far lower than the highest weren't climbed. No path was tried on which the atom stays behind in place of one of the sheet's, so a lower route may exist.", "lab_check": "The barriers are unchecked, as we found no measured one for a metal's passage through a known opening. Against related measurements, mostly on supported sheets or bulk crystals, r²SCAN+rVV10 missed two of our marks. Taking a top under the free atom's energy plus 0.3 eV as passable, it gave 4 of 5 reported outcomes (3 of them inferred with DFT's help), but not the only one that was blocked, Au at bilayer silica. For K on graphene it gave a binding 46% (0.46 eV) stronger, and a height just over 7% lower, than those on graphite, against marks of 25% and 7%. It met our marks on 6 bond lengths in graphene's holes (1.2% off on average; 4 are EXAFS fits of N-doped carbon powders) and on adatoms' sites and magnetism (5 of 6 right, but not Co's site).", "known_errors": "The search can miss a lower path or minimum. A second one, with other random starts and twice the effort, moved 5 of 58 random cases' barriers by over 0.1 eV: one down by 0.4 eV (53%), and four up by 8 to 14%. Another learned potential led DFT to a barrier over 0.1 eV lower in 2 of 27 (by 4 to 5%), and to such a deeper minimum in 1 of 28 (by 7% of its binding). Cells about twice as large moved 10 barriers by 0.05 eV on average (1.5% of their mean, but 45% of the smallest), and their binding energies by up to 7%, though the cases that depend most on the k-mesh weren't among them. In 4 cases VASP, on the same structures, differed by up to 0.02 eV in the barrier (at most 8%) and up to 0.13 eV in the binding energy (29% of that one).", "definitions": "A minimum counts if the guest has pulled none of the sheet's atoms from its place and lies within 3.1 Å of the defect's axis, or else only where no other was found. A landing is the lowest such one that an atom dropped from that side relaxed into, which can lie within the sheet, or at which the proposed paths stopped at over 0.5 Å from the middle on that side, if the way from there has the same top. A barrier is the path's top over that landing, so it leaves out the energy to get away again afterwards. The binding energy is the free atom's and the empty sheet's, less that of the deepest minimum that counts, which needn't lie on the path. A height is over the sheet's middle plane, as that lies about the atom. The solid metal is fcc Rh.", "empty_sheet": {"cell": "N36B35", "unstrained_lattice_constant_A": 2.499, "faces_are_alike": true, "widest_straight_channel_radius_to_the_nuclei_A": 1.88, "buckling_A": 0.0, "cell_moment_muB": {"r²SCAN+rVV10": 1.0, "HSE06+rVV10": 1.0, "rev-vdW-DF2": 1.0, "RPBE": 1.0}, "highest_filled_and_lowest_empty_level_from_the_upper_vacuum_eV": {"r²SCAN+rVV10": [-6.23, -4.73], "HSE06+rVV10": [-6.78, -4.36]}, "about": "This is the lowest form that was found from starts near the plain cut. One whose atoms have hopped to other sites could be lower.", "largest_move_as_the_opening_relaxed_A": 0.36}, "free_atom_moment_muB": {"r²SCAN+rVV10": 3.0, "HSE06+rVV10": 3.0, "rev-vdW-DF2": 3.0, "RPBE": 3.0}, "outcome": "In r²SCAN+rVV10 the opening holds the atom 7.0 eV more tightly than the perfect sheet does, so getting away costs more than passing.", "energies": {"barrier_from_above_eV": {"r²SCAN+rVV10": 1.11, "HSE06+rVV10": 1.17, "rev-vdW-DF2": 1.05, "RPBE": 1.21}, "binding_energy_eV": {"r²SCAN+rVV10": 8.49, "HSE06+rVV10": 8.36, "rev-vdW-DF2": 9.12, "RPBE": 7.94}, "top_over_the_free_atom_eV": {"r²SCAN+rVV10": -7.38, "HSE06+rVV10": -7.2, "rev-vdW-DF2": -8.07, "RPBE": -6.73}, "deepest_minimum_over_the_solid_metal_eV": {"r²SCAN+rVV10": -2.7}, "top_over_the_solid_metal_eV": {"r²SCAN+rVV10": -1.59}, "deepest_minimum_over_an_adatom_on_the_perfect_sheet_eV": {"r²SCAN+rVV10": -7.0, "HSE06+rVV10": -6.97, "rev-vdW-DF2": -7.33, "RPBE": -6.88}, "top_over_an_adatom_on_the_perfect_sheet_eV": {"r²SCAN+rVV10": -5.89, "HSE06+rVV10": -5.8, "rev-vdW-DF2": -6.28, "RPBE": -5.68}}, "agreement": {"barrier_from_above": "The 4 functionals span 0.16 eV (14% of r²SCAN+rVV10's value), and agree on the sign.", "binding_energy": "The 4 functionals span 1.18 eV (14% of r²SCAN+rVV10's value), and agree on the sign.", "top_over_the_free_atom": "The 4 functionals span 1.34 eV (18% of r²SCAN+rVV10's value), and agree on the sign."}, "rates": {"about": "log₁₀ of the passages a second of an atom at the upper landing, by Arrhenius's law with an assumed, and not calculated, attempt frequency of 10¹³ per second. It leaves out getting away on the far side, and the atom's leaving by easier ways.", "at_100_C": {"r²SCAN+rVV10": -2.0, "HSE06+rVV10": -2.8, "rev-vdW-DF2": -1.2, "RPBE": -3.3, "spread_in_decades": 2.2}, "at_400_C": {"r²SCAN+rVV10": 4.7, "HSE06+rVV10": 4.2, "rev-vdW-DF2": 5.1, "RPBE": 3.9, "spread_in_decades": 1.2}}, "landing_from_above": {"height_A": 0.79, "nearest_neighbours_A": {"N": [1.92, 1.92, 1.92]}, "guest_hirshfeld_moment_muB": 0.0, "guest_bader_charge_e": 0.9, "largest_move_of_a_sheet_atom_A": 0.15, "cell_moment_muB": {"r²SCAN+rVV10": 0.0, "HSE06+rVV10": 0.0, "rev-vdW-DF2": 0.0, "RPBE": 0.0}, "highest_filled_and_lowest_empty_level_from_the_upper_vacuum_eV": {"r²SCAN+rVV10": [-5.5, -3.49], "HSE06+rVV10": [-6.25, -3.06]}}, "top_of_the_path": {"height_A": -0.0, "nearest_neighbours_A": {"N": [1.87, 1.87, 1.87]}, "guest_hirshfeld_moment_muB": 0.0, "guest_bader_charge_e": 0.85, "largest_move_of_a_sheet_atom_A": 0.05, "cell_moment_muB": {"r²SCAN+rVV10": 0.0, "HSE06+rVV10": 0.0, "rev-vdW-DF2": 0.0, "RPBE": 0.0}, "highest_filled_and_lowest_empty_level_from_the_upper_vacuum_eV": {"r²SCAN+rVV10": [-5.14, -3.84], "HSE06+rVV10": [-5.96, -3.42]}, "energy_of_bending_the_sheet_alone_eV": 0.27}, "path": {"about": "From above to below, in r²SCAN+rVV10. Energies count from the landing from above, and the images' include the smearing's entropy.", "steps": [{"minimum_eV": 0.0, "height_A": 0.79, "nearest_neighbours_A": {"N": [1.92, 1.92, 1.92]}}, {"hop": "climbed", "top_eV": 1.11, "images_height_A": [0.79, 0.57, -0.0, -0.56, -0.79], "images_eV": [0.0, 0.16, 1.11, 0.16, 0.0], "images_cell_moment_muB": [0, 0, 0, 0, 0]}, {"minimum_eV": 0.0, "height_A": -0.79, "nearest_neighbours_A": {"N": [1.92, 1.92, 1.92]}}], "crosses_this_far_from_the_axis_A": 0.0}, "structures": {"about": "Cartesian positions in Å, from r²SCAN+rVV10, of the guest and of 24 of the sheet's atoms about its way.", "cell": [[15.896, 0.0, 0.0], [-7.948, 13.767, 0.0], [0.0, 0.0, 14.0]], "empty": ["N 1.64 -0.95 0.00", "B -1.37 2.37 0.00", "N -0.01 1.89 0.00", "N -1.35 3.90 0.00", "B 1.37 -2.38 0.00", "N 2.70 -3.12 0.00", "B 2.74 0.00 0.00", "N 4.05 -0.78 0.00", "B 1.37 2.37 0.00", "N 2.67 1.54 0.00", "B 0.00 4.64 0.00", "N 1.35 3.89 0.00", "B 4.01 -2.32 0.00", "B 3.99 2.30 0.00", "N -4.04 -0.78 0.00", "B -4.01 -2.32 0.00", "N -2.70 -3.11 0.00", "B -2.73 0.00 0.00", "N -1.63 -0.94 0.00", "B -3.99 2.31 0.00", "N -2.67 1.54 0.00", "B 0.00 -4.61 0.00", "B -1.36 -2.37 0.00", "N 0.00 -3.09 0.00"], "landing_from_above": ["Rh 0.00 0.00 0.84", "N 1.54 -0.89 0.10", "B -1.35 2.38 0.03", "N 0.00 1.78 0.10", "N -1.34 3.89 -0.01", "B 1.39 -2.36 0.03", "N 2.70 -3.11 -0.01", "B 2.74 -0.02 0.03", "N 4.04 -0.78 -0.01", "B 1.35 2.38 0.03", "N 2.67 1.54 0.03", "B 0.00 4.63 -0.01", "N 1.34 3.89 -0.01", "B 4.01 -2.32 -0.01", "B 3.98 2.30 0.01", "N -4.04 -0.78 -0.01", "B -4.01 -2.32 -0.01", "N -2.70 -3.11 -0.01", "B -2.74 -0.02 0.03", "N -1.54 -0.89 0.10", "B -3.98 2.30 0.01", "N -2.67 1.54 0.03", "B 0.00 -4.60 0.01", "B -1.39 -2.36 0.03", "N 0.00 -3.08 0.03"], "top_of_the_path": ["Rh 0.00 0.00 0.00", "N 1.62 -0.93 0.00", "B -1.36 2.42 0.00", "N 0.00 1.87 0.00", "N -1.35 3.92 0.00", "B 1.41 -2.39 0.00", "N 2.72 -3.13 0.00", "B 2.78 -0.03 0.00", "N 4.07 -0.79 0.00", "B 1.36 2.42 0.00", "N 2.67 1.54 0.00", "B 0.00 4.65 0.00", "N 1.35 3.92 0.00", "B 4.03 -2.33 0.00", "B 3.99 2.30 0.00", "N -4.07 -0.79 0.00", "B -4.03 -2.33 0.00", "N -2.72 -3.13 0.00", "B -2.78 -0.03 0.00", "N -1.62 -0.93 0.00", "B -3.99 2.30 0.00", "N -2.67 1.54 0.00", "B 0.00 -4.61 0.00", "B -1.41 -2.39 0.00", "N 0.00 -3.08 0.00"]}, "run_times": ["relaxation with r²SCAN+rVV10 in our DFT code (2 atoms): 4 s on 8 vCPUs (AMD EPYC).", "starting structures, relaxed by the learned potential PET-MAD-S 1.6 (71 atoms): 71 s on 4 vCPUs (AMD EPYC).", "r²SCAN+rVV10 relaxations in our DFT code, with searches for lower electronic states, 17 runs (71 to 72 atoms): 105 to 244 s each on 16 vCPUs (AMD EPYC, Intel Xeon).", "a search for resting places and paths, by the learned potential PET-MAD-S 1.6 (72 atoms): 172 s on 8 vCPUs (Intel Xeon).", "r²SCAN+rVV10 climbing elastic band in our DFT code, with a search for lower electronic states at its top (72 atoms): 418 s on 16 vCPUs (AMD EPYC).", "single points in our DFT code, with searches for lower electronic states, by r²SCAN+rVV10, rev-vdW-DF2, RPBE, 4 runs (1 to 72 atoms): 53 to 277 s each on 16 vCPUs (AMD EPYC).", "HSE06+rVV10 single point in our DFT code, started from r²SCAN+rVV10's, with searches for lower electronic states, 4 runs (1 to 72 atoms): 14 to 32 s each on one H200.", "single points in our DFT code, with searches for lower electronic states, by r²SCAN+rVV10 (71 atoms): 40 s on 16 vCPUs (AMD EPYC).", "r²SCAN+rVV10 relaxation of the solid metal in our DFT code (1 atoms): 10 s on 8 vCPUs (AMD EPYC)."]}